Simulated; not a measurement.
{"formula": "La2Fe2O3S2", "space_group": "I4/mmm", "property": "vacancy", "of": {"defect": "O vacancy", "site": ["O", "2a", 0, 0, 0], "charge": 0}, "method": {"name": "r²SCAN supercell, relaxed in a fixed cell", "program": "dft", "known_error": "In 25 pure metals the vacancy's energy was 0.3 eV from the measured one on average and up to 1.1 eV off, and O's in twelve oxides 0.8 eV and up to 1.9; no alloy or metallic compound was checked, and of magnetic compounds only two oxides, whose O vacancies were 0.3 and 0.9 eV too high."}, "notes": ["It is in an antiferromagnetic supercell of 72 atoms that repeats every 11.0 Å.", "In the compound the chemical potential of O is at most its element's, and wherever it is lower, the vacancy costs less by as much.", "Only the neutral defect was calculated, though in a crystal with a gap a charged one may cost less.", "An element's sites are numbered in the order in which the structure lists them.", "The remaining notes are on the crystal's structure and ground state.", "r²SCAN can choose the wrong magnetic order, or give one to a crystal that really has none.", "r²SCAN puts the magnetic metals Cr, Fe and Co too low in energy beside many of their compounds, so this crystal's energy above the hull may be too high."], "caution": "The crystal's structure or ground state is in some doubt; see the notes after the results.", "structure": {"cell": {"a": 4.027, "c": 18.016}, "sites": [["La", "4e", 0, 0, 0.1809], ["Fe", "4c", 0, 0.5, 0], ["O", "2a", 0, 0, 0], ["O", "4d", 0, 0.5, 0.25], ["S", "4e", 0, 0, 0.408]], "relaxed_in": "r²SCAN", "starting_structure": "a calculated one from the Open Quantum Materials Database"}, "values": {"formation_energy_with_its_atom_put_in_its_element_eV": 4.22, "the_same_with_no_atom_moved_eV": 4.61, "element_as": "O₂ molecules", "change_of_net_moment_muB": 0.0}, "ground_state": {"method": "r²SCAN", "program": "dft", "energy_above_hull_meV_per_atom": 30, "magnetic_order": "antiferromagnetic"}, "notes_on_the_results": {"notes": ["Of the sites that DFT relaxed, the cheapest is O1.", "Relaxing moves the nearest atoms: 4 Fe by 0.02 Å outwards.", "The crystal's gap in r²SCAN is 0.64 eV, and the vacancy leaves no level deep in it, and no free electrons or holes. Its filled levels lie up to about 0.1 eV above the valence band, so any electrons that it frees lie there or lower.", "A learned potential (PET-OMat) gave DFT its first guesses. It finds the crystal itself ready to distort, which may be its own error, so it didn't look for other minima, and one may be lower. Also relaxed: another O1, at the same energy (its largest move is S's 0.14 Å); O2, 0.42 eV higher (its largest move is La's 0.27 Å); another O2, 0.61 eV higher (its largest move is La's 0.28 Å, its shortest new contact is La–O at 2.76 Å and its highest filled level lies about 0.3 eV above the valence band).", "The remaining notes are on the crystal's structure and ground state.", "Without a U, the gap in r²SCAN of a compound with moments on an open d shell can be several times too narrow."]}, "run_times": {"this_property": ["The learned potential PET-OMat, relaxations of a supercell with a vacancy (71 atoms, 4 defect positions): 52 s on 16 vCPUs (AMD EPYC).", "r²SCAN relaxation in a fixed cell, 5 runs (8 k-points, spin-polarised): from 44 s (72 atoms, 5 steps) to 2.9 min (71 atoms, 7 steps) on 16 vCPUs, summing to 7.7 min.", "r²SCAN single point, 8 runs (spin-polarised): from 11 s (36 atoms, 16 k-points) to 2.5 min (71 atoms, 8 k-points) on 16 vCPUs, summing to 9.9 min.", "Together these used 4.9 vCPU-hours.", "Its runs, timed or not, include those on the perfect crystal, but not any shared ones behind its element's energy."]}}